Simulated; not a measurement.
{"formula": "MgNiSiO4", "space_group": "Pnma", "property": "effective masses", "method": {"name": "r²SCAN+U without spin–orbit coupling or phonons, as the bare bands' conductivity masses, averaged over each edge's carriers at 300 K", "program": "The DFT code and BoltzTraP2 26.3.1"}, "notes": ["A carrier's mass is the harmonic mean over directions.", "The distance to the next band is the least at one k-point, among the states within 0.1 eV of the edge.", "The moments are held in their order, which a real crystal may have lost at 300 K. Another order, even of nearly the same energy, can halve or double a heavy mass.", "Values are capped at 50 mₑ. A heavier mass is only rough, and the interpolation's noise can make it far too light.", "These masses can depend strongly on the U, and with the same U two codes differed by a quarter in one of our tests. Real carriers in such a crystal may hop as small polarons, which are left out.", "The remaining notes are on the crystal's structure and ground state.", "In our tests on oxides of divalent Mn or Ni, the gap in r²SCAN with a U was mostly too narrow, by up to 1.8 eV.", "r²SCAN+U can choose the wrong magnetic order, or give one to a crystal that really has none."], "caution": "Some of these results are doubtful; see the notes after them.", "structure": {"cell": {"a": 10.207, "b": 5.944, "c": 4.739}, "sites": [["Mg", "4c", 0.2246, 0.25, 0.4883], ["Ni", "4a", 0, 0, 0], ["Si", "4c", 0.407, 0.25, 0.9243], ["O", "4c", 0.0551, 0.25, 0.7188], ["O", "4c", 0.4065, 0.25, 0.266], ["O", "8d", 0.1627, 0.5319, 0.2754]], "relaxed_in": "r²SCAN+U (U = 2.4 eV on Ni)", "starting_structure": "a calculated one from the Open Quantum Materials Database"}, "values": {"electron_mass_mₑ": 15, "electron_masses_by_direction_mₑ": {"along b": 6.1, "along a": 49, "along c": "over 50"}, "electron_density_of_states_mass_mₑ": 12, "effective_density_of_conduction_states_at_300_K_per_cm3": 1e+21, "distance_to_the_next_conduction_band_of_its_spin_eV": 0.0, "hole_mass_mₑ": 4.0, "hole_masses_by_direction_mₑ": {"along b": 2.1, "along a": 4.8, "along c": 14}, "hole_density_of_states_mass_mₑ": 3.7, "effective_density_of_valence_states_at_300_K_per_cm3": 1.8e+20, "distance_to_the_next_valence_band_of_its_spin_eV": 0.0}, "ground_state": {"method": "r²SCAN+U", "program": "dft", "energy_above_hull_meV_per_atom": 0, "magnetic_order": "antiferromagnetic"}, "notes_on_the_results": {"notes": ["Electrons: 6.08 mₑ along b, 49.0 along a and 110 along c, with a harmonic mean of 15.4. Their density-of-states mass, with all bands and valleys, is 11.9 mₑ. At the edge's own wavevector, the next band of its spin lies 0.05 eV higher. Among the states within 0.1 eV of the edge, that vertical distance falls to zero.", "The magnetic cell is twice as large as the crystal's primitive cell. That folds the bands, so the next band can be the same one, brought from another wavevector."], "on_the_method": {"known_error": "We have no test on magnets or on bands as narrow as its electrons' and holes', whose masses depend strongly on the functional and the U, and whose real carriers often hop as small polarons."}}, "run_times": {"this_property": ["r²SCAN+U single point with band energies, 7 runs (56 atoms, 72 k-points, spin-polarised): from 68 s (bands at 24 k-points) to 5.8 min (bands at 160 k-points) on 16 vCPUs (AMD EPYC), summing to 27 min.", "BoltzTraP2, band interpolation and Boltzmann transport (56 atoms, 28 bands, 132 irreducible k-points): 5 s on 4 vCPUs (AMD EPYC).", "Together these used 7.2 vCPU-hours."]}}